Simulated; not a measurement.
{"formula": "SrCa2Au6", "space_group": "Immm", "property": "electric field gradients and quadrupole couplings", "method": {"name": "r²SCAN", "program": "dft", "known_error": "These runs use's own PAW data, which differ from the ground state's."}, "notes": ["The gradients are for atoms at rest. Vzz is the tensor's principal value of largest size. A coupling is the size of eQVzz/h, for the isotope's tabulated quadrupole moment Q (Stone, IAEA, INDC(NDS)-0833, 2021). A site's number counts its element's sites in the structure's order.", "Spin–orbit coupling is left out, which can move the gradients at and beside Au. In our tests it moved some heavy elements' by next to nothing, and Bi's in Bi₂Se₃ by over half."], "caution": "Some of these results are doubtful; see the notes after them.", "values": {"sites": {"Sr": {"Vzz_1e21_V_per_m2": -2.65, "asymmetry": 0.4, "isotope": "87Sr", "quadrupole_coupling_size_MHz": 19.5, "highest_NQR_line_MHz": 3.21}, "Ca": {"Vzz_1e21_V_per_m2": 0.74, "asymmetry": 0.59, "isotope": "43Ca", "quadrupole_coupling_size_MHz": 0.734, "highest_NQR_line_MHz": 0.152}, "Au1": {"Vzz_1e21_V_per_m2": 28.0, "asymmetry": 0.6, "Vzz_axis": "along a", "isotope": "197Au", "quadrupole_coupling_size_MHz": 370, "highest_NQR_line_MHz": 196}, "Au2": {"Vzz_1e21_V_per_m2": -11.6, "asymmetry": 0.3, "Vzz_axis": "along c", "isotope": "197Au", "quadrupole_coupling_size_MHz": 153, "highest_NQR_line_MHz": 77.6}}}, "structure": {"cell": {"a": 3.809, "b": 7.771, "c": 14.403}, "sites": [["Sr", "2a", 0, 0, 0], ["Ca", "4j", 0.5, 0, 0.3599], ["Au", "4h", 0, 0.1784, 0.5], ["Au", "8l", 0, 0.3102, 0.3215]], "relaxed_in": "r²SCAN", "starting_structure": "a calculated one from the Alexandria database"}, "ground_state": {"method": "r²SCAN", "program": "dft", "energy_above_hull_meV_per_atom": 68, "magnetic_order": "none"}, "notes_on_the_results": {"notes": ["By Löwdin's projections in the DFT code, Au1's d orbitals hold 9.72 electrons, and dxy + dx²−y² − (dxz + dyz)/2 − dz² is −0.01, with z along the axis of Vzz; Au2's d orbitals hold 9.76 electrons, and dxy + dx²−y² − (dxz + dyz)/2 − dz² is +0.02, with z along the axis of Vzz. These counts move charge from anions to cations, so they compare only between sites with like neighbours, and to about 0.03 electron. A positive imbalance makes Vzz more positive, but uneven p orbitals, which aren't counted, often outweigh it.", "The gradient at Au1 and Au2 is less sure than the known error says. Those of linear gold(I) were 11 to 38% too small, and those of square-planar gold(III) up to 1.9 mm/s off, most of all where the measured one is near zero.", "At Sr and Ca, a coarser mesh of k-points may change the gradient by up to a quarter, or by 0.04 × 10²¹ V/m² where it is small."]}, "run_times": {"this_property": ["r²SCAN single point with electric field gradients (9 atoms, 2,160 k-points): 38 s on 16 vCPUs (Intel Xeon).", "r²SCAN single point with electric field gradients on a coarser k-mesh as a check (9 atoms, 1,080 k-points): 99 s on 4 vCPUs (Intel Xeon).", "r²SCAN single point (9 atoms, 540 k-points): 44 s on 4 vCPUs (AMD EPYC).", "Together these used 20 vCPU-minutes."]}}